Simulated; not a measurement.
{"formula": "HfCo2RuB", "space_group": "P4/mmm", "property": "magnetic ground state among collinear orders", "method": {"name": "r²SCAN", "program": "dft", "known_error": "On metals of V to Ni other than oxides and halides in our tests, it told rightly whether a magnet has a net moment or is an antiferromagnet in 82 of 96, made strong magnets' net moments 14% too large on average, and gave moments to 13 of 22 that have no magnetic order. Its competing phases and elements may have used any of our builds. Put on one zero, their energies agreed within 0.13 meV per atom in nine of ten, but about one magnetic run in fifty ended in another state."}, "notes": ["The moments are spins alone, and a site's is that within a sphere whose radius is about 0.4 of its atom's shortest bond.", "The values with spin–orbit coupling rest on a further run, with no atom moved and the spins started along c. All the others leave it out.", "r²SCAN puts the magnetic metals Cr, Fe and Co too low in energy beside many of their compounds, so one that has been made can seem unstable, most of all where that element is among its competing phases.", "Plain r²SCAN's moments in the antiferromagnetic metals that we tested were about right where the measured ones are large, but 1 to 2 μB too high where those are about 2 μB or less. Plain r²SCAN also gives moments, small or large, to many metals that have no magnetic order."], "caution": "Some of these results are doubtful; see the notes after them.", "values": {"magnetic_order": "antiferromagnetic", "kind_of_order_is_decided_in_this_method": false, "net_moment_μB_per_formula_unit": 0.0, "site_moments_μB": {"Co": [0.92, -0.92]}, "with_spin_orbit": {"sizes_of_spin_moments_μB": {"Co": 0.91}}, "without_it_on_the_same_k_points": {"sizes_of_spin_moments_μB": {"Co": 0.91}}, "list_of_orders": [{"order": "the ground state's order (spins opposed in none of the Co–Co pairs at 2.74 Å and all at 4.05 Å)", "energy_meV_per_magnetic_atom": -0.8}, {"order": "spins opposed in none of the Co–Co pairs at 2.74 Å and half at 4.05 Å", "energy_meV_per_magnetic_atom": -0.8}, {"order": "parallel spins", "energy_meV_per_magnetic_atom": 0}, {"order": "spins opposed in 1/4 of the Co–Co pairs at 2.74 Å and none at 4.05 Å", "energy_meV_per_magnetic_atom": 25}, {"order": "spins opposed in all of the Co–Co pairs at 2.74 Å and all at 4.05 Å (0.5 μB on Co)", "energy_meV_per_magnetic_atom": 81}]}, "structure": {"cell": {"a": 3.884, "c": 4.051}, "sites": [["Hf", "1a", 0, 0, 0], ["Co", "2e", 0, 0.5, 0.5], ["Ru", "1c", 0.5, 0.5, 0], ["B", "1d", 0.5, 0.5, 0.5]], "relaxed_in": "r²SCAN", "starting_structure": "a calculated one from the Alexandria database"}, "ground_state": {"method": "r²SCAN", "program": "dft", "energy_above_hull_meV_per_atom": 117}, "notes_on_the_results": {"notes": ["By their coarse meshes of k-points, the list's energies can be several meV off.", "The magnetic order is undecided, since the lowest states are too close to rank with confidence. One of them has a net moment of 1.1 μB per formula unit, and the values are for another. Spins are parallel out to 3.88 Å, and opposed in all of the Co–Co pairs at 4.05 Å and in all at 4.89 Å. The spins form alternating (001) layers, 4.1 Å apart.", "This is the lowest state found from 11 collinear starts. The list's distances and energies, per Co, are from rougher runs with fewer k-points, on the structure relaxed from parallel spins. With the two compared states relaxed and with the full k-points, this state lies 2.7 meV per Co below parallel spins. The list leaves out further states, from +36 up."]}}